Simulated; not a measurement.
{"formula": "OsOBr2", "space_group": "Immm", "property": "Mössbauer parameters", "of": {"nucleus": "189Os"}, "method": {"name": "r²SCAN+rVV10", "program": "dft", "known_error": "These runs use the DFT code's usual PAW data, as the ground state did."}, "notes": ["The parameters are for atoms at rest. Velocities are for the γ ray of 36.2 keV. The coupling is eQVzz, for the ground level's tabulated quadrupole moment Q of +860 mb (Stone, IAEA, INDC(NDS)-0833, 2021).", "The hyperfine field rests on the calculated magnetic order, leaves out its orbital and dipolar parts, which can be as large, and isn't given as a value. It has hardly been tested at this nucleus, and may be several times off.", "The isomer shift is against a source of ¹⁸⁹Ir, from the density at the nucleus by a straight line that is fitted to the measured shifts of 5 sites. So few sites, none of them in an alloy, make the known error itself unsure, and three of them are complex ions, which we calculated in salts of our own choice. We haven't compared this nucleus's calculated couplings with measured ones.", "Spin–orbit coupling is left out, which can move the gradients at and beside Os. In our tests it moved some heavy elements' by next to nothing, and Bi's in Bi₂Se₃ by over half.", "The gradients are those of the magnetic state, whose order, uneven filling of the orbitals or slight distortion can give a site a gradient or an asymmetry that the structure's symmetry forbids.", "The gradient at Os depends on how its open d shell is filled, which spin–orbit coupling, left out here, can change. In our tests on four salts of Fe with nearly degenerate d orbitals, the splittings were mostly 1.6 to 3 times too large.", "The remaining notes are on the crystal's structure and ground state.", "Without a U, the gap in r²SCAN+rVV10 of a compound with moments on an open d shell can be several times too narrow.", "r²SCAN+rVV10 can choose the wrong magnetic order, or give one to a crystal that really has none."], "caution": "The crystal's structure or ground state is in some doubt; see the notes after the results.", "values": {"sites": {"Os": {"isomer_shift_mm_per_s": 0.78, "quadrupole_coupling_mm_per_s": -26.35, "Vzz_1e21_V_per_m2": -37.0, "asymmetry": 0.18, "Vzz_axis": "along a (towards a neighbouring O)", "contact_hyperfine_field_T": null}}}, "structure": {"cell": {"a": 3.701, "b": 3.767, "c": 11.91}, "sites": [["Os", "2a", 0, 0, 0], ["O", "2b", 0, 0.5, 0.5], ["Br", "4j", 0.5, 0, 0.3577]], "relaxed_in": "r²SCAN+rVV10", "starting_structure": "a calculated one from the Open Quantum Materials Database"}, "ground_state": {"method": "r²SCAN+rVV10", "program": "dft", "energy_above_hull_meV_per_atom": 0, "magnetic_order": "antiferromagnetic"}, "notes_on_the_results": {"notes": ["At Os the calculation gives a contact hyperfine field of size 28.1 T.", "By Löwdin's projections in the DFT code, Os's d orbitals hold 6.41 electrons, and dxy + dx²−y² − (dxz + dyz)/2 − dz² is +0.63, with z along the axis of Vzz. These counts move charge from anions to cations, so they compare only between sites with like neighbours, and to about 0.03 electron. A positive imbalance makes Vzz more positive, but uneven p orbitals, which aren't counted, often outweigh it.", "The remaining notes are on the crystal's structure and ground state.", "The crystal's relaxation began in space group C2/m with 4 atoms in the primitive cell, and ended within 0.03 Å of the higher symmetry of space group Immm.", "The ground state leaves out spin–orbit coupling, which is strong on Os, and can change or remove the moments, and with them the order and any gap.", "By the formula's charges, its Os has four 5d electrons, and in an octahedron spin–orbit coupling usually leaves such an ion with no moment (J = 0). So the real crystal may well have no moments on Os, and no order of them. In our tests K₂OsBr₆ and Ba₂YIrO₆ kept their moments even with the coupling, though both are really non-magnetic (Warzanowski et al., doi:10.1103/PhysRevB.108.125120, 2023; and Hammerath et al., arXiv:1707.06027, 2017)."]}, "run_times": {"this_property": ["r²SCAN+rVV10 single point with electric field gradients (8 atoms, 240 k-points, spin-polarised): 69 s on 4 vCPUs (Intel Xeon).", "r²SCAN+rVV10 single point (8 atoms, 240 k-points, spin-polarised): 19 s on 16 vCPUs (AMD EPYC).", "Together these used 9.7 vCPU-minutes."]}}